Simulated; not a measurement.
{"formula": "C11H11AgN2O3S", "space_group": "P-1", "property": "relaxed structure and formation energy", "method": {"name": "r²SCAN+rVV10", "program": "dft", "known_error": "On molecular and organic crystals with hydrogen in our tests, none with a Hubbard U, it put 14 formation energies 0.1 eV per atom below their measured enthalpies, and made volumes 5% too small, on average. Its competing phases and elements may have used any of our builds. Put on one zero, their energies agreed within 0.13 meV per atom in nine of ten, but about one magnetic run in fifty ended in another state."}, "notes": ["The hull is built from a list of measured and predicted phases of these elements, in the same method. Most of those were relaxed by a learned potential and then loosely by DFT, which in a few left the potential's cell as it was.", "In our tests the cohesive energies of 22 transition metals missed by 0.4 eV per atom on average, and a compound carries its elements' errors in proportion.", "The formation energy leaves out zero-point energy, which matters with so much hydrogen.", "An organic compound can lie far above the hull and still keep, since its bonds change only over high barriers.", "The groups are judged by their atoms' distances, and leave out bonds to metals.", "A label such as C1 counts that element's sites, in the structure's order.", "The formation energy is relative to fcc Ag, graphite, O₂ molecules, N₂ molecules, H₂ molecules and orthorhombic S₈.", "Our list of phases has no other structure of this formula, so none was compared.", "r²SCAN+rVV10 puts Cu's and Ag's filled d levels too high, so such a compound's gap is typically 0.6 to 1.1 eV too narrow, and can close."], "structure": {"cell": {"a": 7.074, "b": 7.975, "c": 11.399, "alpha": 82.15, "beta": 75.5, "gamma": 64.84}, "sites": [["Ag", "2i", 0.0227, 0.1187, 0.3788], ["C", "2i", 0.0065, 0.5998, 0.828], ["C", "2i", 0.0292, 0.5128, 0.2388], ["C", "2i", 0.1131, 0.1713, 0.0097], ["C", "2i", 0.1561, 0.2909, 0.0807], ["C", "2i", 0.2306, 0.516, 0.2163], ["C", "2i", 0.2985, 0.9768, 0.7027], ["C", "2i", 0.3565, 0.2962, 0.0591], ["C", "2i", 0.3412, 0.2356, 0.4445], ["C", "2i", 0.3945, 0.407, 0.1268], ["C", "2i", 0.4658, 0.7564, 0.5582], ["C", "2i", 0.4911, 0.9856, 0.6995], ["O", "2i", 0.1319, 0.6861, 0.4155], ["O", "2i", 0.2102, 0.8461, 0.2237], ["O", "2i", 0.4997, 0.5897, 0.2979], ["N", "2i", 0.2857, 0.8653, 0.6302], ["N", "2i", 0.3298, 0.1182, 0.3761], ["H", "2i", 0.0355, 0.7517, 1.0221], ["H", "2i", 0.1003, 0.4025, 0.6921], ["H", "2i", 0.2434, 0.1178, 0.9313], ["H", "2i", 0.1659, 0.5965, 0.8109], ["H", "2i", 0.1505, 0.0622, 0.7614], ["H", "2i", 0.0997, 0.0525, 0.0657], ["H", "2i", 0.1936, 0.3218, 0.5028], ["H", "2i", 0.4845, 0.2148, -0.0125], ["H", "2i", 0.4553, 0.6663, 0.4994], ["H", "2i", 0.4495, 0.5893, 0.8908], ["H", "2i", 0.5036, 0.0794, 0.7547], ["S", "2i", 0.2733, 0.6701, 0.2949]], "relaxed_in": "r²SCAN+rVV10", "before_relaxation": {"source": "a measured one from the Crystallography Open Database", "space_group": "P-1", "cell": {"a": 7.167, "b": 8.205, "c": 11.531, "alpha": 83.53, "beta": 74.27, "gamma": 67.56}, "sites": [["Ag", "2i", 0.0247, 0.1266, 0.373], ["C", "2i", 0.0141, 0.5908, 0.8232], ["C", "2i", 0.0205, 0.5235, 0.2418], ["C", "2i", 0.1038, 0.1797, 0.0184], ["C", "2i", 0.1449, 0.3022, 0.0892], ["C", "2i", 0.2187, 0.5276, 0.2201], ["C", "2i", 0.3002, 0.9742, 0.7029], ["C", "2i", 0.3418, 0.3081, 0.0685], ["C", "2i", 0.3485, 0.2405, 0.4384], ["C", "2i", 0.3776, 0.4217, 0.1337], ["C", "2i", 0.4589, 0.7559, 0.5639], ["C", "2i", 0.4923, 0.9792, 0.7001], ["O", "2i", 0.1233, 0.6965, 0.4169], ["O", "2i", 0.2041, 0.8454, 0.2295], ["O", "2i", 0.4786, 0.6103, 0.2977], ["N", "2i", 0.2851, 0.862, 0.6321], ["N", "2i", 0.3322, 0.1255, 0.3719], ["H", "2i", 0.0399, 0.8081, 0.9542], ["H", "2i", 0.0887, 0.4033, 0.7005], ["H", "2i", 0.1341, 0.2097, 0.9343], ["H", "2i", 0.1465, 0.5951, 0.8073], ["H", "2i", 0.1806, 0.0489, 0.7541], ["H", "2i", 0.191, 0.06, 0.0304], ["H", "2i", 0.2287, 0.3193, 0.4868], ["H", "2i", 0.4512, 0.2356, 0.0106], ["H", "2i", 0.4525, 0.6757, 0.5156], ["H", "2i", 0.4899, 0.5745, 0.8817], ["H", "2i", 0.4991, 0.0576, 0.7496], ["S", "2i", 0.2608, 0.6815, 0.2978]]}}, "values": {"formation_energy_eV_per_atom": -0.193, "energy_above_hull_meV_per_atom": 245, "cohesive_energy_eV_per_atom": 4.84, "band_gap_eV": 1.47, "gap_is_direct": true, "least_direct_gap_eV": 1.47, "density_g_per_cm3": 2.12, "volume_Å3_per_atom": 9.71, "magnetic_order": "none", "covalent_groups_of_non_metals_per_formula_unit": {"C7H7O3S": 1, "C4H4N2": 1}, "dimensions_of_bonding": 1, "is_polar": false, "nearest_neighbours_Å": {"C–H": 1.08, "C–N": 1.33, "C–C": 1.39, "O–S": 1.46, "Ag–N": 2.16}, "neighbours": {"Ag": "2 N at 2.16 Å (176° apart), 2 O at 2.65 and 2.72 Å and 1 Ag at 3.16 Å [AgN₂O₂, with angles of 87 to 176°; 1 more O at 3.19 Å]", "C1, C2, C7 and C9": "1 H at 1.08 to 1.09 Å and 2 C at 1.39 to 1.40 Å (C–C–C 120 to 121°)", "C3": "3 H at 1.09 Å and 1 C at 1.50 Å", "C4": "3 C (2 at 1.40 and 1 at 1.50 Å)", "C5": "2 C at 1.39 Å (120° apart) and 1 S at 1.78 Å", "C6, C8, C10 and C11": "1 H at 1.08 Å, 1 N at 1.33 to 1.34 Å and 1 C at 1.39 Å (N–C–C 121°)", "O1 and O2": "1 S at 1.47 Å and 1 Ag at 2.65 to 2.72 Å (S–O–Ag 108 to 142°)", "O3": "1 S at 1.46 Å", "N1 and N2": "2 C at 1.33 to 1.34 Å (118° apart) and 1 Ag at 2.16 Å", "H1, H2, H3, H4, H5, H6, H7, H8, H9, H10 and H11": "1 C at 1.08 to 1.09 Å", "S": "3 O (1 at 1.46 and 2 at 1.47 Å) and 1 C at 1.78 Å"}, "shortest_distances_of_other_pairs_Å": {"Ag–C": 3.01}, "lowest_mixture_of_other_formulas": [{"formula": "C", "share_of_atoms": 0.362}, {"formula": "(NH4)2CO3·H2O", "space_group": "Pnma", "share_of_atoms": 0.293, "formation_energy_eV_per_atom": -0.855, "structure_is_from": "OQMD"}, {"formula": "(NH4)2S", "space_group": "Fm-3m", "share_of_atoms": 0.19, "formation_energy_eV_per_atom": -0.377, "structure_is_from": "OQMD"}, {"formula": "H2O", "space_group": "R-3", "share_of_atoms": 0.103, "formation_energy_eV_per_atom": -1.067, "structure_is_from": "the Materials Project"}, {"formula": "Ag2S", "space_group": "P2_1/c", "share_of_atoms": 0.052, "formation_energy_eV_per_atom": -0.107, "structure_is_from": "the Materials Project"}], "energy_above_that_mixture_meV_per_atom": 245}, "measured": ["Measured at an unlisted temperature: a = 7.167 Å, b = 8.205 Å, c = 11.531 Å, α = 83.53°, β = 74.27° and γ = 67.56° (Li et al., Inorganic chemistry, 2005; COD 4340401). The relaxed volume is 6.6% smaller. In the measured cell, the relaxed fractional coordinates put every atom but H within 0.18 Å of its measured place, and every H within 0.87 Å. A measured place of H is often rough, above all where it was found with X-rays, which hardly see H and put it too near the atom that it is bonded to."], "notes_on_the_results": {"notes": ["DFT reaches this structure both by itself and after a learned potential has taken the relaxation's first steps. No distortion of lower symmetry was looked for, except any that an order of spins or orbitals brings, so the crystal may be unstable against one.", "Its volume ends 7% smaller than in the measured structure from which it began. The calculation leaves out thermal and zero-point expansion.", "Through its 2 O and 2 N, Ag shares corners with 2 S. Through its 3 O, S shares corners with 2 Ag. That count leaves out C.", "The strongest bonds, judged by their lengths, form chains, and the shortest contact between those is O–H at 2.32 Å. Between atoms other than H it is C–O at 2.96 Å.", "No moments survive from a start with parallel spins.", "The band gap is direct, at Γ."]}, "run_times": {"relaxation_and_ground_state": ["The learned potential PET-MAD, first guess at the structure, which DFT may not use (58 atoms): 45 s on 4 vCPUs (AMD EPYC).", "r²SCAN+rVV10 single point, 2 runs (58 atoms, 18 k-points, spin-polarised): 19 s each on 16 vCPUs (AMD EPYC).", "r²SCAN+rVV10 relaxation, 5 runs (58 atoms): from 19 s (24 k-points, 2 steps) to 63 s (18 k-points, 17 steps) on 16 vCPUs (AMD EPYC), summing to 2.9 min.", "r²SCAN+rVV10 single point with band energies, 2 runs (58 atoms, 24 k-points): 15 s (bands at 7 k-points) and 33 s (bands at 88 k-points) on 16 vCPUs (AMD EPYC).", "Together these used 73 vCPU-minutes."]}}